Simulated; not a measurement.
{"material": "amorphous Si₆₇La₂₃Al₁₀ oxynitride with 29% N", "family": "silicate glasses and oxynitrides", "design": {"base": "Si", "second": "Al", "second_percent": 10, "third": "La", "third_percent": 23, "fourth": null, "fourth_percent": 0, "nitrogen": 29}, "nominal_atomic_percent": {"Al": 3.84, "La": 8.84, "N": 17.86, "O": 43.72, "Si": 25.74}, "method": "One cell of this glass, which learned potentials quenched from the melt and DFT then relaxed. One cell's values scatter about the glass's. Springs kept the hot anions from pairing. So fast a quench leaves more disorder than a real glass has, and the composition may really crystallise or unmix. VASP then calculated the cells in r²SCAN+rVV10 at one k-point, without spin. A cell counts as relaxed if no force is over 0.15 eV/Å. A learned potential proposes how the ions follow a strain or a field, and directions in which it slides are pinned. That can leave one cell's modulus a fifth too high. The moduli are Voigt's averages, an upper bound. Neighbours are counted within 1.32 times the cation's usual distance to its three nearest anions, and their means are over the cations. The mean bond length averages each kind of bond's median. The formation energy is from the elements' crystals and molecules, whose runs had their own cutoff and k-meshes, with no correction. The electrons' responses are plain r²SCAN's. The spectrum is of independent electrons on a finer mesh, with the empty bands raised by HSE06's shift. Tauc's line is fitted where α is 30,000 to 200,000 per cm, and no gap is given where it ends well below the cells' lowest transitions. The index is at 633 nm, from ε∞ in a finite field, with that spectrum's dispersion.", "check_against_measurements": {"summary": "Against measurements on dense films and bulk glasses of oxides and oxynitrides, this method's mean error, and its root-mean-square error in a change, were: density 1% low and 5% (45 cases); Young's modulus 18% low and 21% (29 cases); index 1% high and 3% (34 cases); dielectric constant κ 3% low and 37% (76 cases); Tauc gap 13% low and 23% (31 cases, and 1 with no value). Over amorphous materials of all sorts, they were 1% high and 2% for 50 bond lengths, and 1% high and 13% for 53 coordination numbers. No formation energy or thermal conductivity was compared.", "properties": {"density": {"bar": "met", "least_change_taken_as_resolved": "12%"}, "Young's modulus": {"bar": "missed, with an error in a change of 21% (23% among films), against a bar of 11% and 64% for predicting no change", "least_change_taken_as_resolved": "26%"}, "refractive index": {"bar": "missed, with an error in a change of 4.1% among films, against a bar of 3.5% and 19% for predicting no change", "least_change_taken_as_resolved": "7%"}, "dielectric constant κ": {"bar": "missed, with an error in a change of 37% (45% among films), against a bar of 15% and 90% for predicting no change", "least_change_taken_as_resolved": "57%"}, "Tauc gap": {"bar": "missed, with an error in a change of 23%, against a bar of 9% and 39% for predicting no change", "least_change_taken_as_resolved": "26%"}, "mean bond length": {"bar": "missed, with an error in a change of 2.7% among films, against a bar of 2% and 22% for predicting no change", "least_change_taken_as_resolved": "4%"}, "mean coordination number": {"bar": "missed, with an error in a change of 13% (15% among films), against a bar of 10% and 69% for predicting no change", "least_change_taken_as_resolved": "17%"}}}, "atoms_in_the_cell": {"Al": 3, "La": 9, "N": 18, "O": 43, "Si": 26}, "density_g_per_cm3": 3.752, "youngs_modulus_gpa": 103.72, "mean_coordination": 4.816, "mean_bond_length_angstrom": 2.008, "formation_energy_ev_per_atom": -2.565, "bulk_modulus_gpa": 68.577, "shear_modulus_gpa": 41.557, "failures": [], "structure_from_the_learned_potential": {"cubic_cell_side_angstrom": 10.996, "positions_angstrom": {"Al": [[1.307, 0.139, 3.35], [10.718, 7.829, 3.637], [4.03, 1.381, 6.765]], "La": [[3.655, 4.76, 7.298], [7.949, 0.797, 9.176], [6.962, 10.023, 1.716], [4.13, 1.637, 2.348], [8.451, 6.381, 1.536], [0.968, 3.56, 2.176], [2.453, 9.207, 8.655], [10.024, 8.57, 7.189], [9.771, 4.339, 5.366]], "N": [[1.196, 4.412, 4.956], [3.702, 4.001, 1.34], [7.448, 4.945, 7.936], [6.567, 10.896, 6.991], [6.507, 9.614, 9.34], [2.992, 6.533, 5.924], [5.353, 6.384, 6.742], [7.162, 7.845, 3.357], [4.414, 8.822, 7.384], [5.459, 3.134, 3.917], [4.157, 6.379, 0.781], [9.997, 5.369, 9.515], [0.729, 3.41, 10.725], [5.005, 8.585, 1.91], [0.005, 2.274, 6.092], [4.669, 8.518, 4.64], [9.486, 8.772, 4.726], [5.136, 5.943, 3.315]], "O": [[2.986, 10.6, 3.422], [3.665, 8.761, 10.387], [7.975, 10.951, 4.469], [1.856, 0.465, 9.994], [9.212, 10.205, 2.353], [1.732, 1.908, 3.954], [2.885, 2.751, 9.178], [7.543, 2.154, 5.711], [10.228, 4.894, 1.224], [5.459, 10.985, 3.398], [7.527, 4.633, 2.734], [8.244, 7.372, 8.769], [2.735, 2.545, 6.369], [0.54, 10.468, 6.943], [9.157, 9.652, 9.101], [9.083, 3.024, 10.73], [4.065, 0.118, 5.633], [0.77, 7.31, 8.436], [9.951, 2.28, 2.185], [7.991, 8.324, 0.223], [9.387, 6.402, 3.878], [0.711, 9.427, 3.003], [1.388, 0.842, 1.639], [5.072, 4.665, 9.684], [0.658, 9.625, 0.263], [10.316, 0.832, 10.921], [2.323, 8.046, 1.471], [9.153, 0.375, 6.72], [10.2, 5.915, 6.958], [6.885, 4.611, 5.345], [7.851, 1.0, 0.632], [5.21, 2.77, 6.693], [4.193, 1.222, 0.062], [10.716, 7.555, 1.855], [10.683, 0.166, 4.5], [0.821, 7.108, 4.687], [2.472, 5.713, 3.126], [7.925, 6.926, 5.981], [3.879, 0.576, 8.374], [2.706, 5.166, 9.882], [6.688, 2.653, 9.282], [7.5, 5.225, 10.356], [1.157, 4.528, 8.163]], "Si": [[5.463, 7.719, 3.285], [0.139, 5.827, 8.272], [6.6, 4.209, 9.341], [3.848, 5.5, 2.246], [7.913, 8.749, 9.681], [4.342, 7.62, 6.111], [9.265, 1.766, 0.843], [4.318, 10.222, 4.307], [3.977, 4.974, 10.909], [8.313, 7.527, 4.486], [8.413, 5.795, 9.082], [6.85, 5.834, 6.586], [1.765, 3.86, 9.569], [6.175, 2.996, 5.42], [7.67, 0.519, 5.946], [10.238, 4.184, 10.765], [5.727, 9.74, 7.861], [1.944, 5.977, 4.723], [1.466, 2.767, 5.378], [0.868, 8.661, 1.552], [6.189, 4.63, 3.562], [3.306, 1.259, 9.755], [0.789, 0.258, 0.24], [9.356, 10.275, 3.913], [10.716, 0.638, 6.167], [3.845, 8.061, 0.83]]}}, "structure_relaxed_by_dft": {"cubic_cell_side_angstrom": 10.993, "positions_angstrom": {"Al": [[1.306, 0.15, 3.351], [10.723, 7.831, 3.647], [4.042, 1.387, 6.765]], "La": [[3.658, 4.753, 7.303], [7.968, 0.81, 9.169], [6.962, 10.018, 1.708], [4.124, 1.626, 2.349], [8.467, 6.381, 1.538], [0.972, 3.563, 2.185], [2.416, 9.206, 8.646], [10.007, 8.548, 7.186], [9.734, 4.319, 5.378]], "N": [[1.178, 4.409, 4.955], [3.677, 4.003, 1.356], [7.438, 4.934, 7.94], [6.553, 10.9, 6.971], [6.507, 9.627, 9.333], [3.0, 6.511, 5.936], [5.356, 6.399, 6.753], [7.164, 7.85, 3.355], [4.389, 8.837, 7.381], [5.454, 3.14, 3.933], [4.109, 6.384, 0.77], [9.996, 5.358, 9.507], [0.729, 3.381, 10.707], [5.022, 8.565, 1.894], [0.012, 2.274, 6.104], [4.671, 8.517, 4.638], [9.482, 8.783, 4.726], [5.122, 5.945, 3.307]], "O": [[2.978, 10.59, 3.428], [3.641, 8.801, 10.39], [7.979, 10.972, 4.455], [1.865, 0.465, 9.977], [9.215, 10.208, 2.341], [1.736, 1.909, 3.958], [2.906, 2.742, 9.167], [7.566, 2.172, 5.722], [10.233, 4.88, 1.22], [5.456, 10.97, 3.373], [7.518, 4.637, 2.729], [8.225, 7.363, 8.76], [2.75, 2.555, 6.366], [0.549, 10.45, 6.94], [9.156, 9.638, 9.085], [9.079, 3.006, 10.721], [4.08, 0.149, 5.61], [0.767, 7.313, 8.427], [9.962, 2.26, 2.183], [7.992, 8.312, 0.219], [9.391, 6.406, 3.888], [0.696, 9.439, 3.004], [1.396, 0.841, 1.632], [5.071, 4.666, 9.693], [0.67, 9.614, 0.257], [10.312, 0.816, 10.905], [2.34, 8.065, 1.508], [9.157, 0.362, 6.712], [10.177, 5.916, 6.966], [6.888, 4.624, 5.349], [7.843, 0.99, 0.631], [5.228, 2.775, 6.71], [4.197, 1.216, 0.069], [10.724, 7.545, 1.862], [10.689, 0.173, 4.496], [0.831, 7.128, 4.706], [2.456, 5.71, 3.139], [7.919, 6.948, 5.992], [3.917, 0.562, 8.37], [2.705, 5.149, 9.862], [6.666, 2.638, 9.29], [7.51, 5.209, 10.366], [1.15, 4.516, 8.149]], "Si": [[5.463, 7.717, 3.283], [0.137, 5.822, 8.272], [6.596, 4.198, 9.351], [3.823, 5.511, 2.246], [7.9, 8.746, 9.67], [4.338, 7.623, 6.12], [9.264, 1.75, 0.842], [4.319, 10.212, 4.304], [3.964, 4.968, 10.909], [8.313, 7.533, 4.489], [8.411, 5.785, 9.079], [6.849, 5.841, 6.597], [1.763, 3.838, 9.554], [6.186, 3.005, 5.43], [7.671, 0.523, 5.942], [10.239, 4.165, 10.755], [5.706, 9.76, 7.863], [1.932, 5.971, 4.741], [1.468, 2.774, 5.382], [0.876, 8.661, 1.559], [6.175, 4.631, 3.552], [3.325, 1.249, 9.743], [0.797, 0.255, 0.231], [9.359, 10.283, 3.905], [10.722, 0.634, 6.168], [3.844, 8.073, 0.822]]}}, "run_times": ["melt and quench on the learned potential PET-MAD-S 1.6 (with VASP's single points, to correct its pressure), 6 runs (99 to 104 atoms): 6,233 to 8,960 s each on 4 vCPUs (AMD EPYC).", "r²SCAN+rVV10 relaxation in VASP, 6 runs (99 to 104 atoms): 308 to 1,253 s each on 16 vCPUs (AMD EPYC, Intel Xeon).", "r²SCAN response to a field in VASP, 4 runs (99 to 104 atoms): 1,102 to 2,530 s each on 16 vCPUs (AMD EPYC, Intel Xeon).", "r²SCAN+rVV10 force constants in VASP, 4 runs (99 to 104 atoms): 581 to 986 s each on 16 vCPUs (AMD EPYC, Intel Xeon).", "r²SCAN+rVV10 elastic constants in VASP, 6 runs (99 to 104 atoms): 805 to 1,287 s each on 16 vCPUs (AMD EPYC, Intel Xeon).", "HSE06 levels in VASP, 4 runs (99 to 104 atoms): 145 to 332 s each on 16 vCPUs (AMD EPYC, Intel Xeon).", "r²SCAN optical spectrum in VASP, 4 runs (99 to 104 atoms): 499 to 823 s each on 16 vCPUs (AMD EPYC, Intel Xeon).", "r²SCAN response to a field in VASP (again, by damped steps, as the Born charges had missed their sum rule) (104 atoms): 3,522 s on 16 vCPUs (AMD EPYC)."]}